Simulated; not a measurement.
{"formula": "Tl2NiPd3Se6", "space_group": "P-3m1", "property": "band gap", "method": {"name": "HSE06, without phonons or spin–orbit coupling, but for the values that name the coupling", "program": "dft", "known_error": "In our tests on eight compounds of Cr, Fe, Co or Ni without moments, HSE06's gap was always wider than the measured one, by 0.5 to 2.3 eV, about as much as it lay above plain r²SCAN's."}, "notes": ["HSE06's band edges were sought on its k-mesh, at points where the ground state's bands lie at or near their edges, and where its own levels pointed to a narrower gap. So a place that symmetry doesn't fix is usually taken from those bands, and is only rough.", "The change that spin–orbit coupling makes to the gap is from HSE06 made self-consistent with it.", "Coordinates of k are in the reciprocal axes of the conventional cell."], "structure": {"cell": {"a": 7.26, "c": 5.997}, "sites": [["Tl", "2d", "1/3", "2/3", 0.3616], ["Ni", "1a", 0, 0, 0], ["Pd", "3e", 0.5, 0, 0], ["Se", "6i", 0.1626, 0.8374, 0.7882]], "relaxed_in": "r²SCAN", "starting_structure": "a calculated one from the Open Quantum Materials Database"}, "values": {"band_gap_eV": 0.53, "gap_type": "indirect, but nearly direct", "valence_top_at": "near k = (0, 0, 0.31)", "conduction_bottom_at": "near k = (0.01, 0.4, 0.09)", "least_direct_gap_eV": 0.55, "least_direct_gap_at": "near k = (0, 0.41, 0.08)", "band_gap_with_spin_orbit_eV": 0.47, "least_direct_gap_with_spin_orbit_eV": 0.49}, "ground_state": {"method": "r²SCAN", "program": "dft", "energy_above_hull_meV_per_atom": 0, "band_gap_eV": 0.29, "band_gap_with_spin_orbit_eV": 0.24, "magnetic_order": "none"}, "notes_on_the_results": {"notes": ["The coupling changes the ground state's gap by at most a third, and on average narrows its direct gaps by under a third of the least one, so the bands are taken not to be inverted by it."]}, "run_times": {"this_property": ["HSE06 single point with band energies, 6 runs (12 atoms): from 64 s (36 k-points, bands at 6 k-points) to 4.1 min (80 k-points, bands at 21 k-points) on 16 vCPUs (Intel Xeon), summing to 12 min.", "HSE06 single point, 2 runs (12 atoms): 12 s (36 k-points) and 52 s (80 k-points) on 16 vCPUs.", "HSE06+SOC single point with band energies, 3 runs (12 atoms, 36 k-points): from 6.3 min (bands at 21 k-points) to 13 min (bands at 20 k-points) on 32 vCPUs, summing to 26 min.", "Together these used 17 vCPU-hours."]}}